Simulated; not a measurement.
{"formula": "RbNaMnCl6", "space_group": "P312", "property": "relaxed structure and formation energy", "method": {"name": "r²SCAN+U+rVV10 (U = 1.7 eV on Mn)", "program": "dft", "known_error": "On oxides and halides with a U in our tests, it missed measured formation enthalpies by 0.03 eV per atom and volumes by 2% on average. Its competing phases and elements may have used any of our builds. Put on one zero, their energies agreed within 0.13 meV per atom in nine of ten, but about one magnetic run in fifty ended in another state."}, "notes": ["A learned potential took the relaxation's first steps, and DFT finished it. No distortion of lower symmetry was looked for, except any that an order of spins or orbitals brings, so the crystal may be unstable against one.", "The hull is built from a list of measured and predicted phases of these elements, in the same method. Most of those were relaxed by a learned potential and then loosely by DFT, which in a few left the potential's cell as it was.", "The energies of the metals with a U, and of O₂, F₂ and Cl₂, each have a shift that is fitted to measured formation enthalpies.", "The formation energy is relative to bcc Rb, bcc Na, Mn's fitted energy and Cl₂'s fitted energy.", "Our list of phases has no other structure of this formula, so none was compared.", "In our tests on five chlorides and bromides, the gap in r²SCAN with a U was up to 1.5 eV too narrow.", "r²SCAN+U+rVV10 can choose the wrong magnetic order, or give one to a crystal that really has none."], "caution": "Some of these results are doubtful; see the notes after them.", "structure": {"cell": {"a": 6.685, "c": 6.805}, "sites": [["Rb", "1a", 0, 0, 0], ["Na", "1d", "1/3", "2/3", 0.5], ["Mn", "1f", "2/3", "1/3", 0.5], ["Cl", "6l", 0.3932, 0.0498, 0.6965]], "relaxed_in": "r²SCAN+U+rVV10 (U = 1.7 eV on Mn)", "before_relaxation": {"source": "a calculated one from the Alexandria database", "space_group": "P312", "cell": {"a": 6.857, "c": 6.961}, "sites": [["Rb", "1a", 0, 0, 0], ["Na", "1d", "1/3", "2/3", 0.5], ["Mn", "1f", "2/3", "1/3", 0.5], ["Cl", "6l", 0.3998, 0.0561, 0.6917]]}}, "values": {"formation_energy_eV_per_atom": -1.503, "energy_above_hull_meV_per_atom": 81, "band_gap_eV": 1.44, "gap_is_direct": false, "least_direct_gap_eV": 1.48, "density_g_per_cm3": 2.37, "volume_Å3_per_atom": 29.26, "magnetic_order": "ferromagnetic", "kind_of_order_is_decided_in_this_method": false, "net_moment_μB_per_formula_unit": 3.0, "dimensions_of_bonding": 3, "is_polar": false, "nearest_neighbours_Å": {"Mn–Cl": 2.29, "Na–Cl": 2.74, "Rb–Cl": 3.23}, "neighbours": {"Rb": "6 Cl at 3.23 Å [RbCl₆ octahedron, angles 83 to 104°]", "Na": "6 Cl at 2.74 Å [NaCl₆ octahedron, angles 72 to 98°]", "Mn": "6 Cl at 2.29 Å [MnCl₆ octahedron]", "Cl": "1 Mn at 2.29 Å, 1 Na at 2.74 Å and 1 Rb at 3.23 Å"}, "shortest_distances_of_other_pairs_Å": {"Na–Mn": 3.86}, "lowest_mixture_of_other_formulas": [{"formula": "Na2MnCl6", "space_group": "P2_1/c", "share_of_atoms": 0.5, "formation_energy_eV_per_atom": -1.496, "structure_is_from": "Alexandria"}, {"formula": "Rb2MnCl6", "space_group": "Fm-3m", "share_of_atoms": 0.5, "formation_energy_eV_per_atom": -1.671, "structure_is_from": "the Materials Project"}], "energy_above_that_mixture_meV_per_atom": 81}, "notes_on_the_results": {"notes": ["Another state ties with parallel spins, which are shown by convention.", "The lowest orders that were compared lie within 1 meV per magnetic atom of each other, so in this method the crystal would order only below about 10 K, if at all, unless other pairs of spins couple more strongly.", "Through its 6 Cl, Na shares edges with 3 Mn. Through its 6 Cl, Mn shares edges with 3 Na. That count leaves out Rb.", "The magnetic order is undecided, since the lowest states are too close to rank with confidence.", "Occupations of the d shells' natural orbitals, out of 1 for each spin, with U = 1.7 eV on Mn: Mn, majority 1.00 × 3, 0.63 × 2 and minority 0.32 × 2, 0.09 × 3.", "The band gap is indirect, from M to a point near k = (0.67, −0.33, 0.17). Both edges of the gap belong to the majority spin. The least direct gap within one spin lies at a point near k = (0.61, −0.28, 0.11). Here k is in the reciprocal axes of the conventional cell."]}, "run_times": {"relaxation_and_ground_state": ["The learned potential PET-OMat, first guess at the structure, which DFT may not use (9 atoms): 8 s on 4 vCPUs (Intel Xeon).", "r²SCAN+U+rVV10 single point, 7 runs (spin-polarised): from 9 s (9 atoms, 24 k-points, light settings) to 29 s (9 atoms, 4×4×4 k-mesh) on 4 vCPUs (Intel Xeon), summing to 1.8 min.", "r²SCAN+U+rVV10 single point (18 atoms, 75 k-points, spin-polarised): 14 s on 16 vCPUs (Intel Xeon).", "r²SCAN+U+rVV10 relaxation (9 atoms, 4×4×4 k-mesh, spin-polarised, 6 steps): 9 s on 16 vCPUs (Intel Xeon).", "r²SCAN+U+rVV10 single point with band energies, 2 runs (9 atoms, 150 k-points, spin-polarised): 10 s (bands at 36 k-points) and 13 s (bands at 20 k-points) on 16 vCPUs (Intel Xeon).", "Together these used 20 vCPU-minutes."]}}